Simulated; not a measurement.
{"fragment": "Mo(PF3)4", "formula": "MoP4F12", "face": "tetragonal MoSi₂(112)", "about": "Part of a network of reactions for the thermal atomic layer deposition of MoSi2 on itself. The slab was cut from the crystal at rev-vdW-DF2's lattice (a = 3.215, c = 7.867 Å), and is 8.3 Å thick, with its lowest 57% of atoms held and Si outermost. In rev-vdW-DF2 it had the lowest surface energy of 19 endings of 9 low-index faces that aren't polar, each in its smallest cell, at chemical potentials midway between those of the film's equilibria with its two neighbouring solids. In rev-vdW-DF2's tests of this slab with Cl, CO and an adatom, a finer k-mesh than the energies' moved an energy of adsorption by up to 0.02 eV (1.8%), a wider cell (where the site was the same) by 0.03 eV (2.3%), and more held layers by 0.09 eV (7.4%), where the percentages are of those energies' mean size. Its outer atoms shift off their symmetric places, in patterns that lie within 0.02 eV a cell of one another. The film is taken to be this form of the crystal, though it may grow in another, or be amorphous.", "method": "Plane-wave PAW DFT. rev-vdW-DF2 made the structures and vibrations, from starts that learned potentials proposed, and r²SCAN+rVV10, optB88-vdW and RPBE are single points on those structures. optB88-vdW is close kin to rev-vdW-DF2, so their agreement shows little, and RPBE has no dispersion, so it binds large fragments too weakly. A star marks what is adsorbed. Each fragment is alone in its cell on a clean face, where a film that grows is crowded and rough. Energies are electronic, with no zero-point energy unless they say so. The slab is Mo32Si80, with its lowest 64 atoms held, in a cell of 1.65 nm² by 25 Å, with a dipole correction. Its k-mesh is 2×2 shifted for structures and 2×2 shifted for energies, which are extrapolated from a Gaussian smearing of 0.2 eV. Each energy had a search for lower electronic states. rev-vdW-DF2's also tested for a magnet, and the other methods have spin only where it found one. Free molecules and solids were relaxed in rev-vdW-DF2 too, in cells and meshes of their own, and each method has one cutoff for them and the slab. Atoms count as bonded within 1.22 times the sum of their covalent radii plus 0.1 Å, and hollows of different stacking aren't told apart. Wavenumbers are with the slab held still, so by the reduced mass the stretch of a bond to one of its atoms is too low, by up to about half where that atom is much the lighter.", "search": "The learned potential PET-MAD relaxed 112 starts, which were made by docking it at random sites. It then tried 96 changes to the lowest. Another learned potential relaxed 144 more starts. DFT relaxed 4 of the proposed structures.", "known_errors": ["Against 9 binding energies of H, O and small molecules on Ru, Rh and Ir, derived from measurements, the mean absolute error was 0.33 eV (29% of the mean size) in rev-vdW-DF2, 0.49 (43%) in r²SCAN+rVV10, 0.33 (29%) in optB88-vdW and 0.29 (25%) in RPBE. In rev-vdW-DF2, all of them were too strong. RPBE's error is mostly that of NH₃ and two alkanes, which it binds too weakly or not at all. In rev-vdW-DF2, 7 differences between them of over 0.2 eV (0.61 on average) were 25% off, and 100% had the right sign. So rev-vdW-DF2 missed our pass mark (0.2 eV and 25%, with differences under 50% off and 85% right in sign). Trends between faces are barely tested. No measured case had a halogen, a precursor or a large ligand, or was on Mo or a compound.", "In all 26 whole reactions that were checked against tabulated enthalpies (of metal halides, carbonyls and RuO₄), all four methods put the way from the gaseous precursor to the film too far uphill, by a mean 1.6 to 1.9 eV a molecule (47% to 57% of the mean size). Their spread doesn't show this error, and how it's shared among the steps is unknown.", "A random 75 early fragments were searched again, about three times as hard and from another seed. In rev-vdW-DF2 that found a state over 0.1 eV lower (3% of a mean formation energy) in 6 of them, by at most 0.8 eV. The larger ones among them had had about 50 to 65 starts on PET-MAD, where later ones have 112."], "first_starts_that_became_something_else_on_PET-MAD": {"Mo(PF2)(PF3)3* + F*": 14, "Mo(PF2)2(PF3)2* + 2 F*": 11, "Mo(PF2)2F(PF3)2* + F*": 7, "Mo(PF2)(PF)(PF3)2* + 3 F*": 5, "others": 40}, "formation_energy_eV": {"reaction": "Mo(solid) + 12 HF(g) + 4 PH3(g) → Mo(PF3)4* + 12 H2(g)", "rev-vdW-DF2": -8.62, "r²SCAN+rVV10": -9.73, "optB88-vdW": -9.33, "RPBE": -4.85, "range": "4.88 eV, 60% of their mean size (1.11 eV without RPBE)", "signs": "agree"}, "in_rev-vdW-DF2": {"bonded": "Mo to 1 Mo and 3 Si", "bonds_to_the_slab_Å": {"Mo1–Si(s)": [2.75, 2.77, 2.78], "Mo1–Mo(s)": [3.1]}, "own_bonds_Å": {"Mo1–P3": 2.33, "F2–P3": 1.59, "P3–F4": 1.58, "P3–F5": 1.58, "Mo1–P7": 2.32, "F6–P7": 1.59, "P7–F8": 1.58, "P7–F9": 1.59, "Mo1–P11": 2.34, "F10–P11": 1.59, "P11–F12": 1.58, "P11–F13": 1.59, "Mo1–P15": 2.41, "F14–P15": 1.58, "P15–F16": 1.58, "P15–F17": 1.59}, "bader_charge_e": -0.23, "bader_charges_e": {"Mo1": 0.61, "F2": -0.8, "P3": 2.18, "F4": -0.79, "F5": -0.8, "F6": -0.79, "P7": 2.16, "F8": -0.81, "F9": -0.81, "F10": -0.8, "P11": 2.17, "F12": -0.79, "F13": -0.8, "F14": -0.81, "P15": 2.23, "F16": -0.79, "F17": -0.81}, "work_function_eV": {"clean": 4.59, "with_it": 5.15}, "d_band_centre_of_the_bonded_atoms_when_clean_eV": -0.28, "largest_move_of_a_slab_atom_Å": 0.82, "wavenumbers_cm-1": "19 37 40 50 53 66 69 74 78 85 95 107 116 122 125 173 179 186 196 207 211 214 225 226 279 303 319 338 345 348 359 372 373 380 388 467 481 485 501 762 770 775 778 783 795 802 805 811 818 823 857", "poses_and_their_eV_above_it_on_the_structures_mesh": [["Mo to 1 Mo and 3 Si", 0.0], ["Mo to 1 Mo and 2 Si", 0.04]], "structure_Å": "Mo1 0.00 0.00 1.82; F2 -0.26 -3.20 3.02; P3 -0.89 -1.74 3.09; F4 -0.82 -1.62 4.67; F5 -2.42 -2.17 3.03; F6 -2.06 1.05 4.19; P7 -1.95 0.99 2.61; F8 -2.33 2.51 2.39; F9 -3.40 0.38 2.40; F10 0.44 3.24 2.85; P11 0.92 1.74 3.10; F12 0.68 1.74 4.66; F13 2.47 2.04 3.17; F14 3.48 -0.43 2.38; P15 2.04 -1.03 2.61; F16 2.12 -1.12 4.18; F17 2.40 -2.55 2.32; Mo(s) 0.64 -0.41 -1.18; Si(s) -1.68 0.53 -0.29; Si(s) 1.65 1.46 0.13; Si(s) -0.91 -2.00 0.13"}, "doubts": ["Some of these results are doubtful; see the notes after them."], "notes_on_the_results": {"doubts": ["It moves distant atoms of the slab by up to 0.44 Å, so its energy may include a change of the face itself."]}, "run_times": ["a search for a fragment's poses with the learned potential PET-MAD (129 atoms): 1,555 s on 16 vCPUs (AMD EPYC).", "relaxations with a learned potential, and not DFT (129 atoms): 53 s on one shared H100.", "rev-vdW-DF2 relaxation of a slab, 5 runs (112 to 129 atoms): 64 to 595 s each on 16 vCPUs (AMD EPYC).", "rev-vdW-DF2 single point on a slab, with a search for lower electronic states, 4 runs (112 to 129 atoms): 43 to 268 s each on 16 vCPUs (AMD EPYC).", "r²SCAN+rVV10 single point on a slab, with a search for lower electronic states, 2 runs (112 to 129 atoms): 109 to 173 s each on 16 vCPUs (AMD EPYC).", "optB88-vdW single point on a slab, with a search for lower electronic states, 2 runs (112 to 129 atoms): 40 to 54 s each on 16 vCPUs (AMD EPYC).", "RPBE single point on a slab, with a search for lower electronic states, 2 runs (112 to 129 atoms): 31 to 35 s each on 16 vCPUs (AMD EPYC).", "rev-vdW-DF2 force constants of an adsorbate by finite differences in the DFT code, 3 runs (129 atoms): 832 to 1,098 s each on 16 vCPUs (AMD EPYC)."]}